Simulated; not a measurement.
{"formula": "Na2CoCl6", "space_group": "P2_1/c", "property": "relaxed structure and formation energy", "method": {"name": "r²SCAN+U (U = 2.3 eV on Co)", "program": "dft", "known_error": "On oxides and halides with a U in our tests, it missed measured formation enthalpies by 0.03 eV per atom and volumes by 1% on average. Its competing phases and elements may have used any of our builds. Put on one zero, their energies agreed within 0.13 meV per atom in nine of ten, but about one magnetic run in fifty ended in another state."}, "notes": ["A learned potential took the relaxation's first steps, and DFT finished it. No distortion of lower symmetry was looked for, except any that an order of spins or orbitals brings, so the crystal may be unstable against one.", "The hull is built from a list of measured and predicted phases of these elements, in the same method. Most of those were relaxed by a learned potential and then loosely by DFT, which in a few left the potential's cell as it was.", "The energies of the metals with a U, and of O₂, F₂ and Cl₂, each have a shift that is fitted to measured formation enthalpies.", "A label such as Cl1 counts that element's sites, in the structure's order.", "The formation energy is relative to bcc Na, Co's fitted energy and Cl₂'s fitted energy.", "Our list of phases has no other structure of this formula, so none was compared.", "In our tests on five chlorides and bromides, the gap in r²SCAN with a U was up to 1.5 eV too narrow.", "r²SCAN+U can choose the wrong magnetic order, or give one to a crystal that really has none."], "caution": "Some of these results are doubtful; see the notes after them.", "values": {"formation_energy_eV_per_atom": -1.184, "energy_above_hull_meV_per_atom": 101, "band_gap_eV": 0.79, "gap_is_direct": false, "least_direct_gap_eV": 0.87, "density_g_per_cm3": 2.63, "volume_Å3_per_atom": 22.27, "magnetic_order": "ferromagnetic", "kind_of_order_is_decided_in_this_method": false, "net_moment_μB_per_formula_unit": 1.0, "dimensions_of_bonding": 3, "is_polar": false, "nearest_neighbours_Å": {"Co–Cl": 2.26, "Na–Cl": 2.81}, "neighbours": {"Na": "8 Cl at 2.81 to 3.21 Å [1 more Cl at 3.74 Å]", "Co": "6 Cl (4 at 2.26 and 2 at 2.27 Å) [CoCl₆ octahedron]", "Cl1": "1 Co at 2.26 Å and 2 Na at 2.81 and 2.83 Å", "Cl2": "1 Co at 2.26 Å and 3 Na (1 at 2.98, 1 at 3.00 and 1 at 3.21 Å)", "Cl3": "1 Co at 2.27 Å and 3 Na (1 at 2.83, 1 at 2.94 and 1 at 3.16 Å)"}, "shortest_distances_of_other_pairs_Å": {"Na–Co": 3.66}, "lowest_mixture_of_other_formulas": [{"formula": "NaCl", "space_group": "Fm-3m", "share_of_atoms": 0.444, "formation_energy_eV_per_atom": -2.086, "structure_is_from": "the Materials Project"}, {"formula": "CoCl2", "space_group": "R-3m", "share_of_atoms": 0.333, "formation_energy_eV_per_atom": -1.074, "structure_is_from": "the Materials Project"}, {"formula": "Cl2", "share_of_atoms": 0.222}], "energy_above_that_mixture_meV_per_atom": 101}, "structure": {"cell": {"a": 6.418, "b": 6.775, "c": 11.143, "beta": 124.17}, "sites": [["Na", "4e", 0.2834, 0.0892, 0.7573], ["Co", "2a", 0, 0, 0], ["Cl", "4e", 0.1374, 0.0144, 0.236], ["Cl", "4e", 0.2189, 0.7172, 0.0447], ["Cl", "4e", 0.338, 0.182, 0.052]], "relaxed_in": "r²SCAN+U (U = 2.3 eV on Co)", "before_relaxation": {"source": "a calculated one from the Alexandria database", "space_group": "P2_1/c", "cell": {"a": 6.568, "b": 6.808, "c": 11.272, "beta": 124.69}, "sites": [["Na", "4e", 0.281, 0.0845, 0.7576], ["Co", "2a", 0, 0, 0], ["Cl", "4e", 0.1317, 0.0149, 0.2328], ["Cl", "4e", 0.2186, 0.7228, 0.0454], ["Cl", "4e", 0.3294, 0.1807, 0.052]]}}, "notes_on_the_results": {"notes": ["Through its 8 Cl, Na shares a face with 1 Co, edges with 4 Na and 2 Co, and corners with 6 Na and 1 Co. Through its 6 Cl, Co shares faces with 2 Na, edges with 4 Na, and corners with 2 Na.", "The magnetic order is undecided, since the lowest states are too close to rank with confidence.", "The gap depends on the order: in r²SCAN+U and on the same k-points, another state, with opposed spins and no net moment, has a gap that is 0.15 eV wider.", "Occupations of the d shells' natural orbitals, out of 1 for each spin, with U = 2.3 eV on Co: Co, majority 1.00 × 3, 0.72, 0.71 and minority 1.00 × 2, 0.40, 0.37, 0.11.", "The electrons with a U may settle in several states, and this is the lowest that a search found in this cell.", "The band gap is indirect, from the zone-boundary point k = (0.5, 0, 0) to Γ. Both edges of the gap belong to the majority spin. The least direct gap within one spin lies at Γ. Here k is in the reciprocal axes of the conventional cell."]}, "run_times": {"relaxation_and_ground_state": ["The learned potential PET-OMat, first guess at the structure, which DFT may not use (18 atoms): 8 s on 4 vCPUs (AMD EPYC).", "r²SCAN+U single point, 11 runs (18 atoms): from 16 s (36 k-points, light settings) to 73 s (24 k-points, spin-polarised) on 4 vCPUs (Intel Xeon), summing to 6.4 min.", "r²SCAN+U single point, 21 runs (spin-polarised): from 11 s (18 atoms, 36 k-points, light settings) to 64 s (36 atoms, 48 k-points) on 16 vCPUs (Intel Xeon), summing to 8.2 min.", "r²SCAN+U search for the lowest filling of the orbitals, 2 runs (18 atoms, 8 k-points, spin-polarised, light settings): 45 s to 9.1 min each on 4 vCPUs (Intel Xeon).", "r²SCAN+U relaxation, 2 runs (18 atoms, spin-polarised): 19 s (60 k-points, 2 steps) and 23 s (24 k-points, 5 steps) on 16 vCPUs (Intel Xeon).", "r²SCAN+U single point with band energies, 2 runs (18 atoms, 96 k-points, spin-polarised): 46 s (bands at 53 k-points) and 70 s (bands at 124 k-points) on 16 vCPUs (Intel Xeon).", "Together these used 4.0 vCPU-hours."]}}